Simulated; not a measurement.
{"formula": "Hf8MnNi2", "space_group": "C2/m", "property": "magnetic ground state among collinear orders", "method": {"name": "r²SCAN", "program": "dft", "known_error": "On metals of V to Ni other than oxides and halides in our tests, it told rightly whether a magnet has a net moment or is an antiferromagnet in 82 of 96, made strong magnets' net moments 14% too large on average, and gave moments to 13 of 22 that have no magnetic order. Its competing phases and elements may have used any of our builds. Put on one zero, their energies agreed within 0.13 meV per atom in nine of ten, but about one magnetic run in fifty ended in another state."}, "notes": ["The values leave out spin–orbit coupling."], "values": {"magnetic_order": "none", "kind_of_order_is_decided_in_this_method": true, "net_moment_μB_per_formula_unit": 0.0}, "structure": {"cell": {"a": 15.254, "b": 4.626, "c": 5.99, "beta": 100.34}, "sites": [["Hf", "4i", 0.088, 0, 0.4412], ["Hf", "4i", 0.1655, 0, 0.9636], ["Hf", "4i", 0.3078, 0, 0.6789], ["Hf", "4i", 0.4668, 0, 0.2411], ["Mn", "2a", 0, 0, 0], ["Ni", "4i", 0.2981, 0, 0.2662]], "relaxed_in": "r²SCAN", "starting_structure": "a calculated one from the Alexandria database"}, "ground_state": {"method": "r²SCAN", "program": "dft", "energy_above_hull_meV_per_atom": 85}, "notes_on_the_results": {"notes": ["No lower state came from starting with parallel or opposed spins."]}}